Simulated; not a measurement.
{"formula": "MgTi2Ni3", "space_group": "P4/mmm", "property": "electric field gradients and quadrupole couplings", "method": {"name": "r²SCAN", "program": "our DFT code", "known_error": "In our tests on 74 crystals, none a known magnet or with a U, 83 quadrupole couplings lay typically 10% from the measured ones, but small ones can be far off, and in four salts with nearly degenerate d orbitals Fe's Mössbauer splittings were mostly 1.6 to 3 times too large."}, "notes": ["The gradients are for atoms at rest. Vzz is the tensor's principal value of largest size. A coupling is the size of eQVzz/h, for the isotope's tabulated quadrupole moment Q (Stone, IAEA, INDC(NDS)-0833, 2021). A site's number counts its element's sites in the structure's order.", "The gradients are those of the magnetic state, whose order, uneven filling of the orbitals or slight distortion can give a site a gradient or an asymmetry that the structure's symmetry forbids. Where it makes a site's atoms differ, the largest is given. An NQR line leaves out the hyperfine field of that order, which would split it."], "caution": "Some of these results are doubtful; see the notes after them.", "structure": {"cell": {"a": 3.011, "c": 9.154}, "sites": [["Mg", "1a", 0, 0, 0], ["Ti", "2g", 0, 0, 0.3354], ["Ni", "1d", 0.5, 0.5, 0.5], ["Ni", "2h", 0.5, 0.5, 0.1985]], "relaxed_in": "r²SCAN", "starting_structure": "a calculated one from the Alexandria database"}, "values": {"sites": {"Mg": {"Vzz_1e21_V_per_m2": -1.14, "asymmetry": 0.0, "isotope": "25Mg", "quadrupole_coupling_size_MHz": 5.5, "highest_NQR_line_MHz": 1.65}, "Ti": {"Vzz_1e21_V_per_m2": 0.89, "asymmetry": 0.0, "Vzz_axis": "along c", "isotope": "49Ti", "quadrupole_coupling_size_MHz": 5.31, "highest_NQR_line_MHz": 1.14}, "Ni1": {"Vzz_1e21_V_per_m2": 0.44, "asymmetry": 0.0, "isotope": "61Ni", "quadrupole_coupling_size_MHz": 1.74, "highest_NQR_line_MHz": 0.871}, "Ni2": {"Vzz_1e21_V_per_m2": -3.72, "asymmetry": 0.0, "isotope": "61Ni", "quadrupole_coupling_size_MHz": 14.6, "highest_NQR_line_MHz": 7.29}}}, "ground_state": {"method": "r²SCAN", "program": "our DFT code", "energy_above_hull_meV_per_atom": 37, "magnetic_order": "antiferromagnetic"}, "notes_on_the_results": {"notes": ["The gradient at Ni1 and Ni2 is less sure than the known error says. In our repeats of gradients over 0.3 × 10²¹ V/m² that passed our other checks, our DFT code's and VASP's sizes differed by over a quarter at 17 of 48 sites of Ni and 12 of 44 of Ir, against 4% of all others.", "At Mg, Ni1 and Ni2, a coarser mesh of k-points may change the gradient by up to a quarter, or by 0.04 × 10²¹ V/m² where it is small.", "The remaining notes are on the crystal's structure and ground state.", "Only some starts reach its moments, and DFT often gives such a metal moments that the real one lacks, so this one's may not be real."]}, "run_times": {"this_property": ["Our DFT code, r²SCAN single point with electric field gradients, 2 runs (12 atoms, spin-polarised): 25 s (512 k-points) and 27 s (1,152 k-points) on 16 vCPUs (AMD EPYC)."]}}